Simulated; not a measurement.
{"material": "amorphous SiO₂/largely crystalline HfO₂ with an oxide layer of 75% Th and 25% Al", "family": "dipole layers between amorphous silica and largely crystalline hafnia", "design": {"dopant": "Th", "codopant": "Al", "share": 25}, "added_cations_1e14_per_cm2": {"Al": 1.81, "Th": 5.44}, "method": "Learned potentials made this structure. NEP89 quenched the two films, and PET-MAD relaxed them, and then, with every mass set to 25 u, melted the middle of the stack at 5000 K, held it at 3200 K for 4.5 ps, cooled it to 1400 K in 9 ps and then to 100 K, and relaxed it. r²SCAN at 500 eV (PAW, Γ point, dipole correction) then relaxed it for up to 12 steps, towards 0.12 eV/Å. Atoms tagged 0 stayed where the potentials put them, and those tagged 2 moved as one body. The undoped stacks' and crystalline oxides' values were calculated beforehand in the DFT code, with the same PAW files. A threshold shift is the vacuum step of a blank, which is the same stack with a layer of HfO₂, less this stack's.", "check_against_measurements": "This method missed its check: for six elements, differences between mean shifts were 0.32 V off, where 0.25 was allowed and predicting no change gives 0.44. That supports a large change's direction, and not its size. The other quantities are unchecked. Measured with Al alone, in other stacks: +40 mV for each 10¹⁴/cm² (Suarez-Segovia et al., IEEE Electron Device Letters), and +0.12 V for 0.56 nm of its oxide (Zheng et al., IEEE Transactions on Electron Devices, 2022). No measured shift was compared for Th.", "limits": "There is no silicon channel, gate metal or fixed charge, and the layer was put at the interface by hand. The potentials have no explicit long-range electrostatics. PET-MAD's energies favour large dipoles more than r²SCAN's do, so it probably exaggerates differences between layers. The slab's free faces can set its gap. The melt's height is fixed by an assumed volume for each oxide, which the added thickness mostly repeats.", "note": "This is one small glass. Its step scatters from glass to glass by 0.6 to 1.2 V, depending on the layer, so only the mean of many is a prediction. A state's shares are as the DFT code divides it among the atoms, and another division would give other shares.", "zero_of_the_shifts": "The blank only adds HfO₂ to HfO₂, which should shift nothing, yet its vacuum step lies 0.26 ± 0.05 V from that of the stack with no layer, for an unknown cause. So the zero of these shifts is unsure by about that much, and those from the blank were mostly more negative than the measured ones. This layer's mean shift is negative from the blank and positive from the stack with no layer, so the calculation doesn't show which way it moves a threshold.", "threshold_shift_of_all_cells_V": {"mean": -0.252, "standard_error": 0.064, "cells": 127, "mean_from_the_stack_with_no_layer": 0.019}, "r2SCAN": {"vacuum_step_hafnia_less_silica_eV": -2.016, "slab_gap_eV": 3.707, "highest_filled_state_shares": {"O": 0.89, "Si": 0.01, "Hf": 0.02, "Al": 0.0, "Th": 0.09}, "lowest_empty_state_shares": {"O": 0.4, "Si": 0.0, "Hf": 0.58, "Al": 0.0, "Th": 0.01}, "threshold_shift_V": 0.154, "largest_force_left_eV_per_angstrom": 0.072, "dopants": {"Al": {"effective_coordination_number": 3.94, "oxygen_bond_angstrom": 1.751, "share_of_its_oxygens_on_Si": 0.38, "share_of_its_oxygens_on_Hf": 0.5}, "Th": {"effective_coordination_number": 5.49, "oxygen_bond_angstrom": 2.325, "share_of_its_oxygens_on_Si": 0.43, "share_of_its_oxygens_on_Hf": 0.5}}, "Si_O_Si_bridges": 42, "oxygens_on_one_Si": 12, "O_O_bonds": 0}, "structure_from_the_learned_potentials": {"cell_angstrom": [10.5, 10.5, 29.0], "elements": "O O O O Si O Si O O O O O Si O O Si Si Si O Si Si O O O Si O Si O O Si O O O Si O O O O O Si Si O O Si O O O O O Si Si O O O O O O Si Si O Si O O O Si Si O O Si O O Si O Hf Hf O O O O O O O O O O O O Hf O O Hf Hf O O O Hf Hf O O Hf O Hf Hf O Hf Hf Hf Hf O O Hf O Hf O O O O O O O O O O Hf O O O O Hf Hf Hf Hf O O O O Hf O Hf O O Hf O O Al O O O O O O Th O O O O O O O Al Th Th Th Th Th O O", "tags": "01001111001000010100011011110001001000001110110010001011111100011010110121211222221112211222122211121112112111222212111121112122211212222221211111111111111111111111111", "positions_angstrom": [[7.958, 3.794, 7.426], [6.027, 8.481, 9.849], [5.118, 6.359, 5.126], [9.864, 5.05, 5.875], [2.883, 9.718, 9.389], [0.772, 2.886, 9.499], [3.788, 4.893, 10.503], [3.868, 8.238, 13.226], [9.252, 0.925, 7.577], [0.346, 1.408, 5.444], [2.149, 2.485, 15.317], [6.62, 9.999, 7.44], [1.799, 3.466, 8.388], [5.679, 4.941, 7.214], [5.818, 0.955, 5.267], [10.317, 8.206, 13.859], [1.825, 1.175, 6.122], [2.628, 8.996, 12.475], [1.164, 7.209, 6.332], [4.845, 2.131, 5.817], [5.746, 4.946, 5.582], [6.391, 3.566, 9.484], [5.426, 1.218, 10.603], [1.703, 10.051, 6.127], [5.669, 4.171, 14.934], [2.831, 5.551, 11.592], [6.287, 6.88, 10.117], [5.137, 2.663, 15.065], [5.318, 7.782, 7.455], [0.31, 5.913, 6.907], [3.46, 8.271, 5.781], [8.823, 4.87, 11.948], [8.858, 8.914, 8.606], [5.643, 9.071, 8.389], [2.802, 8.92, 10.832], [2.117, 8.838, 8.206], [7.311, 4.863, 5.117], [4.976, 3.59, 5.065], [1.847, 2.175, 7.41], [2.095, 8.552, 6.607], [8.891, 7.328, 9.001], [9.025, 2.334, 13.618], [7.819, 0.366, 10.062], [9.296, 1.217, 5.948], [7.098, 2.448, 11.694], [3.121, 4.067, 9.219], [4.357, 10.012, 8.707], [9.771, 6.56, 7.932], [4.938, 5.987, 10.015], [6.4, 3.652, 7.898], [5.002, 7.804, 5.855], [8.697, 2.614, 5.371], [7.43, 6.588, 8.975], [8.28, 0.032, 5.398], [10.329, 0.294, 9.783], [6.657, 10.4, 12.672], [9.458, 7.111, 10.507], [8.996, 0.008, 8.942], [6.83, 0.686, 11.32], [10.16, 7.627, 15.406], [6.719, 10.214, 5.802], [3.318, 1.574, 5.544], [5.481, 2.404, 7.327], [7.054, 6.736, 11.543], [0.915, 1.422, 10.2], [8.514, 4.124, 5.929], [2.304, 0.699, 9.725], [6.064, 8.851, 5.178], [5.753, 2.795, 10.733], [10.035, 9.775, 13.867], [1.253, 4.799, 7.639], [8.662, 6.454, 11.771], [6.313, 2.415, 22.111], [8.952, 9.388, 19.762], [7.778, 2.413, 23.504], [10.223, 0.675, 20.278], [2.427, 0.626, 20.149], [1.06, 5.916, 22.114], [1.061, 9.42, 22.111], [1.063, 2.419, 22.121], [9.036, 9.429, 21.913], [3.824, 7.669, 23.87], [4.989, 0.7, 20.159], [5.04, 2.365, 18.063], [1.043, 4.822, 14.535], [6.63, 4.161, 23.933], [3.788, 9.43, 21.914], [3.741, 1.763, 16.233], [6.69, 0.526, 16.328], [3.823, 4.167, 23.88], [5.2, 7.664, 22.404], [7.783, 5.912, 23.502], [2.364, 10.453, 13.037], [1.386, 7.668, 23.923], [9.039, 2.416, 21.921], [5.194, 0.666, 22.403], [6.246, 4.062, 18.462], [2.331, 9.633, 18.079], [10.18, 1.875, 15.958], [10.444, 0.669, 22.406], [6.238, 7.712, 16.49], [6.298, 7.73, 18.499], [3.58, 9.351, 19.701], [6.636, 7.664, 23.929], [3.772, 5.878, 19.847], [6.42, 0.52, 18.381], [7.783, 9.417, 23.5], [3.682, 2.283, 19.738], [0.062, 2.575, 18.557], [7.034, 4.163, 14.008], [2.533, 5.916, 23.5], [6.31, 9.415, 22.114], [2.531, 2.417, 23.508], [9.07, 4.168, 23.877], [9.131, 4.342, 15.961], [1.379, 0.666, 23.932], [10.271, 9.61, 18.207], [4.641, 5.295, 14.542], [4.891, 7.677, 20.275], [10.208, 4.376, 20.28], [9.07, 0.665, 23.878], [0.882, 5.117, 17.655], [5.003, 3.984, 20.199], [8.8, 6.092, 19.855], [6.627, 0.666, 23.929], [2.52, 7.217, 15.859], [3.821, 0.669, 23.876], [1.382, 4.17, 23.935], [10.448, 7.669, 22.401], [8.877, 2.442, 19.787], [0.542, 3.798, 16.089], [10.447, 4.165, 22.409], [10.179, 7.599, 20.126], [9.037, 5.918, 21.917], [9.075, 7.67, 23.87], [3.79, 5.914, 21.917], [2.532, 9.42, 23.498], [3.788, 2.421, 21.922], [5.195, 4.162, 22.408], [7.584, 9.342, 18.283], [6.312, 5.912, 22.118], [1.052, 0.651, 18.664], [6.417, 4.441, 16.402], [7.716, 4.236, 19.828], [8.13, 3.52, 12.724], [8.034, 6.34, 17.974], [2.552, 1.975, 17.972], [7.647, 2.422, 18.072], [4.626, 3.725, 11.354], [3.959, 10.481, 15.606], [7.028, 7.776, 14.151], [7.937, 6.46, 15.588], [2.532, 4.16, 19.725], [7.765, 0.723, 19.927], [7.602, 7.661, 20.166], [9.313, 7.167, 13.083], [1.311, 8.017, 13.064], [2.574, 7.353, 19.277], [0.741, 1.764, 11.741], [0.927, 4.076, 19.063], [2.696, 6.088, 13.827], [1.199, 7.72, 17.378], [8.017, 2.295, 15.689], [0.67, 1.205, 13.813], [5.623, 9.274, 14.616], [5.219, 5.854, 18.448], [5.044, 9.42, 18.341]]}, "structure_after_r2SCAN": {"cell_angstrom": [10.5, 10.5, 29.0], "elements": "O O O O Si O Si O O O O O Si O O Si Si Si O Si Si O O O Si O Si O O Si O O O Si O O O O O Si Si O O Si O O O O O Si Si O O O O O O Si Si O Si O O O Si Si O O Si O O Si O Hf Hf O O O O O O O O O O O O Hf O O Hf Hf O O O Hf Hf O O Hf O Hf Hf O Hf Hf Hf Hf O O Hf O Hf O O O O O O O O O O Hf O O O O Hf Hf Hf Hf O O O O Hf O Hf O O Hf O O Al O O O O O O Th O O O O O O O Al Th Th Th Th Th O O", "tags": "01001111001000010100011011110001001000001110110010001011111100011010110121211222221112211222122211121112112111222212111121112122211212222221211111111111111111111111111", "positions_angstrom": [[7.958, 3.794, 7.426], [6.039, 8.449, 9.845], [5.118, 6.359, 5.126], [9.864, 5.05, 5.875], [2.9, 9.691, 9.366], [0.75, 2.884, 9.465], [3.82, 4.858, 10.428], [4.058, 8.042, 13.067], [9.252, 0.925, 7.577], [0.346, 1.408, 5.444], [2.365, 2.27, 15.138], [6.62, 9.999, 7.44], [1.799, 3.466, 8.388], [5.679, 4.941, 7.214], [5.818, 0.955, 5.267], [10.502, 8.007, 13.683], [1.825, 1.175, 6.122], [2.798, 8.813, 12.378], [1.164, 7.209, 6.332], [4.845, 2.131, 5.817], [5.746, 4.946, 5.582], [6.393, 3.517, 9.479], [5.387, 1.168, 10.639], [1.703, 10.051, 6.127], [5.933, 4.019, 14.707], [2.818, 5.525, 11.456], [6.323, 6.84, 10.078], [5.448, 2.486, 14.772], [5.318, 7.782, 7.455], [0.31, 5.913, 6.907], [3.46, 8.271, 5.781], [8.968, 4.72, 11.647], [8.858, 8.914, 8.606], [5.643, 9.071, 8.389], [2.888, 8.82, 10.747], [2.117, 8.838, 8.206], [7.311, 4.863, 5.117], [4.976, 3.59, 5.065], [1.847, 2.175, 7.41], [2.095, 8.552, 6.607], [8.892, 7.34, 8.971], [9.183, 2.162, 13.363], [7.763, 0.342, 9.989], [9.296, 1.217, 5.948], [7.117, 2.37, 11.638], [3.164, 4.013, 9.162], [4.357, 10.012, 8.707], [9.771, 6.56, 7.932], [4.982, 5.942, 9.965], [6.4, 3.652, 7.898], [5.002, 7.804, 5.855], [8.697, 2.614, 5.371], [7.445, 6.588, 8.915], [8.28, 0.032, 5.398], [10.277, 0.35, 9.849], [6.733, 10.319, 12.623], [9.501, 7.129, 10.454], [8.994, 0.01, 8.938], [6.825, 0.636, 11.283], [10.407, 7.463, 15.244], [6.719, 10.214, 5.802], [3.318, 1.574, 5.544], [5.481, 2.404, 7.327], [7.142, 6.59, 11.466], [0.949, 1.426, 10.165], [8.514, 4.124, 5.929], [2.288, 0.653, 9.663], [6.064, 8.851, 5.178], [5.743, 2.744, 10.721], [10.156, 9.557, 13.608], [1.253, 4.799, 7.639], [8.764, 6.31, 11.64], [6.728, 2.18, 21.833], [9.317, 9.17, 19.486], [8.192, 2.178, 23.226], [10.625, 0.448, 20.011], [2.827, 0.39, 19.902], [1.475, 5.68, 21.836], [1.475, 9.185, 21.833], [1.478, 2.184, 21.842], [9.45, 9.194, 21.635], [4.239, 7.434, 23.592], [5.407, 0.5, 19.898], [5.395, 2.173, 17.793], [1.26, 4.625, 14.411], [7.045, 3.926, 23.655], [4.202, 9.195, 21.636], [4.026, 1.619, 15.967], [6.958, 0.274, 16.089], [4.237, 3.932, 23.602], [5.615, 7.429, 22.126], [8.197, 5.677, 23.224], [2.545, 10.252, 12.978], [1.8, 7.433, 23.645], [9.453, 2.181, 21.643], [5.609, 0.431, 22.125], [6.618, 3.841, 18.219], [2.657, 9.363, 17.861], [10.356, 1.638, 15.735], [10.859, 0.433, 22.128], [6.513, 7.482, 16.281], [6.653, 7.496, 18.264], [3.931, 9.084, 19.435], [7.05, 7.428, 23.651], [4.142, 5.644, 19.58], [6.768, 0.292, 18.146], [8.197, 9.182, 23.222], [4.08, 2.048, 19.471], [0.453, 2.363, 18.27], [7.299, 4.115, 13.792], [2.947, 5.68, 23.222], [6.724, 9.18, 21.836], [2.946, 2.182, 23.23], [9.485, 3.932, 23.599], [9.362, 4.114, 15.768], [1.793, 0.43, 23.654], [10.605, 9.416, 17.924], [4.875, 5.13, 14.392], [5.283, 7.437, 20.014], [10.607, 4.123, 20.034], [9.484, 0.43, 23.6], [1.17, 4.918, 17.455], [5.405, 3.758, 19.949], [9.188, 5.861, 19.575], [7.042, 0.431, 23.651], [2.782, 7.043, 15.689], [4.235, 0.433, 23.598], [1.796, 3.934, 23.657], [10.862, 7.433, 22.123], [9.261, 2.216, 19.501], [0.754, 3.568, 15.92], [10.861, 3.93, 22.131], [10.586, 7.363, 19.796], [9.452, 5.683, 21.639], [9.489, 7.434, 23.592], [4.204, 5.678, 21.639], [2.946, 9.185, 23.22], [4.202, 2.185, 21.644], [5.609, 3.927, 22.13], [7.928, 9.11, 18.043], [6.726, 5.676, 21.84], [1.444, 0.415, 18.419], [6.69, 4.214, 16.178], [8.124, 4.006, 19.567], [8.326, 3.395, 12.498], [8.362, 6.111, 17.731], [2.924, 1.734, 17.745], [7.991, 2.179, 17.822], [4.633, 3.703, 11.332], [4.185, 10.335, 15.428], [7.318, 7.62, 13.951], [8.22, 6.244, 15.338], [2.927, 3.924, 19.449], [8.17, 0.49, 19.664], [8.0, 7.417, 19.929], [9.533, 6.871, 12.98], [1.497, 7.823, 12.936], [2.942, 7.12, 19.061], [0.998, 1.81, 11.699], [1.316, 3.845, 18.82], [2.898, 5.919, 13.697], [1.45, 7.484, 17.212], [8.205, 2.082, 15.426], [0.839, 0.994, 13.656], [5.851, 9.039, 14.513], [5.577, 5.621, 18.198], [5.393, 9.193, 18.104]]}, "run_times": ["melt and quench of 2 cells with the learned potential PET-MAD, 64 runs (167 atoms): 3,600 to 5,682 s each on 4 vCPUs (AMD EPYC).", "r²SCAN relaxation, 127 runs (167 atoms): 162 to 1,112 s each on 16 vCPUs (AMD EPYC, Intel Xeon).", "HSE06 single point, 4 runs (167 atoms): 688 to 862 s each on 16 vCPUs (AMD EPYC, Intel Xeon)."]}